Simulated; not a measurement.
{"material": "amorphous SiO₂/largely crystalline HfO₂ with an oxide layer of 75% Ca and 25% In", "family": "dipole layers between amorphous silica and largely crystalline hafnia", "design": {"dopant": "In", "codopant": "Ca", "share": 75}, "added_cations_1e14_per_cm2": {"Ca": 5.44, "In": 1.81}, "method": "Learned potentials made this structure. NEP89 quenched the two films, and PET-MAD relaxed them, and then, with every mass set to 25 u, melted the middle of the stack at 5000 K, held it at 3200 K for 4.5 ps, cooled it to 1400 K in 9 ps and then to 100 K, and relaxed it. r²SCAN at 500 eV (PAW, Γ point, dipole correction) then relaxed it for up to 12 steps, towards 0.12 eV/Å. Atoms tagged 0 stayed where the potentials put them, and those tagged 2 moved as one body. The undoped stacks' and crystalline oxides' values were calculated beforehand in the DFT code, with the same PAW files. A threshold shift is the vacuum step of a blank, which is the same stack with a layer of HfO₂, less this stack's.", "check_against_measurements": "This method missed its check: for six elements, differences between mean shifts were 0.32 V off, where 0.25 was allowed and predicting no change gives 0.44. That supports a large change's direction, and not its size. The other quantities are unchecked. No measured shift was compared for Ca. No measured shift was compared for In.", "limits": "There is no silicon channel, gate metal or fixed charge, and the layer was put at the interface by hand. The potentials have no explicit long-range electrostatics. PET-MAD's energies favour large dipoles more than r²SCAN's do, so it probably exaggerates differences between layers. The slab's free faces can set its gap. The melt's height is fixed by an assumed volume for each oxide, which the added thickness mostly repeats.", "note": "This is one small glass. Its step scatters from glass to glass by 0.6 to 1.2 V, depending on the layer, so only the mean of many is a prediction. A state's shares are as the DFT code divides it among the atoms, and another division would give other shares.", "zero_of_the_shifts": "The blank only adds HfO₂ to HfO₂, which should shift nothing, yet its vacuum step lies 0.26 ± 0.05 V from that of the stack with no layer, for an unknown cause. So the zero of these shifts is unsure by about that much, and those from the blank were mostly more negative than the measured ones.", "threshold_shift_of_all_cells_V": {"mean": -0.703, "standard_error": 0.071, "cells": 127, "mean_from_the_stack_with_no_layer": -0.442}, "r2SCAN": {"vacuum_step_hafnia_less_silica_eV": 0.377, "slab_gap_eV": 3.531, "highest_filled_state_shares": {"O": 0.96, "Si": 0.0, "Hf": 0.04, "Ca": 0.0, "In": 0.0}, "lowest_empty_state_shares": {"O": 0.63, "Si": 0.12, "Hf": 0.02, "Ca": 0.07, "In": 0.16}, "threshold_shift_V": -2.037, "largest_force_left_eV_per_angstrom": 0.226, "dopants": {"Ca": {"effective_coordination_number": 4.68, "oxygen_bond_angstrom": 2.347, "share_of_its_oxygens_on_Si": 0.48, "share_of_its_oxygens_on_Hf": 0.62}, "In": {"effective_coordination_number": 5.11, "oxygen_bond_angstrom": 2.124, "share_of_its_oxygens_on_Si": 0.45, "share_of_its_oxygens_on_Hf": 0.73}}, "Si_O_Si_bridges": 39, "oxygens_on_one_Si": 18, "O_O_bonds": 0}, "structure_from_the_learned_potentials": {"cell_angstrom": [10.5, 10.5, 29.0], "elements": "O O O O O O Si O O O O Si O Si O O O O O O Si Si O O O Si O O Si Si O O Si O O O Si Si O O O Si O Si O Si O O O O O Si Si Si O O Si Si O Si O Si O Si O O O Si O O O Si O Hf Hf O O Hf O Hf Hf O O Hf O O Hf O O O O O Hf Hf Hf O O O O O O Hf O Hf O O O Hf O Hf O Hf Hf Hf O O Hf O O O O O O Hf O O O O O O O O Hf O O O Hf Hf O O Hf Hf O O O O Ca O Ca Ca O In O Ca Ca O O O O Ca In", "tags": "01110010100100101010101110010100001011001011010001100111001001001101110112221122112222222111111122212222122211122111112121111222112112212122211111111111111111111", "positions_angstrom": [[5.513, 0.102, 5.788], [9.531, 0.877, 10.155], [3.145, 5.646, 13.181], [6.411, 6.831, 10.464], [1.048, 9.253, 6.551], [4.401, 6.578, 8.676], [4.305, 3.592, 9.899], [0.268, 1.223, 5.746], [5.548, 0.94, 12.825], [9.171, 1.807, 7.733], [7.974, 6.078, 5.618], [3.703, 8.656, 16.257], [6.774, 4.021, 6.597], [9.333, 6.546, 8.36], [8.169, 10.442, 12.289], [2.059, 8.61, 8.865], [8.692, 7.83, 12.498], [5.366, 3.629, 8.678], [9.433, 6.277, 9.926], [2.837, 3.448, 9.238], [5.291, 7.581, 9.615], [8.251, 4.642, 6.397], [4.553, 2.292, 10.801], [0.03, 9.473, 17.262], [3.443, 9.676, 15.044], [6.03, 10.327, 8.802], [4.247, 4.987, 6.634], [8.27, 4.792, 12.159], [10.263, 1.562, 8.885], [2.62, 8.342, 10.377], [8.074, 7.434, 7.805], [4.642, 2.486, 6.379], [9.298, 1.867, 6.112], [9.106, 3.44, 5.675], [0.232, 0.264, 12.437], [2.879, 0.58, 6.287], [5.849, 1.497, 11.373], [2.855, 5.49, 11.633], [4.71, 0.629, 8.261], [7.489, 8.835, 5.692], [2.645, 0.782, 13.212], [4.408, 0.924, 6.671], [2.158, 6.857, 10.96], [1.77, 0.47, 11.963], [7.22, 0.104, 7.748], [7.868, 3.289, 12.676], [5.75, 8.758, 8.564], [9.016, 5.047, 7.786], [2.831, 7.26, 6.73], [1.743, 1.72, 10.912], [2.076, 9.575, 11.215], [1.318, 0.357, 6.667], [1.547, 7.996, 7.457], [1.608, 3.176, 10.268], [4.182, 4.908, 10.87], [1.596, 4.416, 11.334], [7.268, 7.373, 6.372], [4.265, 6.544, 7.054], [6.299, 0.356, 10.29], [5.257, 3.793, 7.066], [1.049, 0.831, 8.204], [8.937, 2.352, 17.399], [5.643, 7.14, 6.412], [7.098, 10.354, 6.136], [1.978, 1.697, 19.584], [4.221, 8.332, 10.582], [0.276, 7.023, 7.74], [9.393, 0.869, 11.798], [6.88, 8.79, 14.022], [0.181, 3.086, 9.441], [8.124, 0.929, 5.474], [8.33, 9.161, 13.364], [0.615, 5.163, 15.124], [0.47, 1.88, 23.095], [0.471, 7.134, 23.093], [5.723, 3.033, 23.516], [4.884, 7.597, 16.047], [2.153, 6.345, 14.868], [9.224, 8.284, 23.518], [9.221, 9.719, 21.989], [0.66, 0.153, 18.731], [2.311, 7.831, 16.301], [2.215, 8.282, 23.519], [7.47, 7.136, 23.098], [7.47, 0.63, 21.508], [3.97, 0.63, 21.506], [2.22, 4.468, 21.996], [5.721, 8.284, 23.526], [9.221, 5.842, 23.467], [3.655, 3.23, 17.896], [5.534, 4.417, 19.773], [0.851, 4.039, 17.506], [4.306, 0.868, 14.413], [3.994, 8.722, 19.438], [6.098, 0.144, 17.822], [5.759, 9.455, 19.758], [7.474, 3.356, 21.702], [3.97, 5.881, 21.511], [0.474, 5.873, 21.514], [9.239, 4.447, 19.929], [0.472, 3.347, 21.704], [3.97, 7.132, 23.098], [5.718, 0.592, 23.463], [2.219, 9.717, 21.988], [4.139, 9.518, 17.592], [0.47, 8.597, 21.695], [2.223, 5.84, 23.468], [5.722, 4.473, 21.992], [2.127, 9.389, 19.774], [3.767, 2.444, 19.76], [7.623, 1.406, 17.494], [5.72, 9.721, 21.994], [9.224, 4.471, 21.995], [7.433, 5.058, 19.13], [8.496, 3.974, 17.564], [7.799, 6.894, 18.912], [2.243, 2.912, 16.521], [5.164, 1.388, 19.011], [2.218, 3.029, 23.524], [7.136, 3.067, 14.05], [3.971, 3.355, 21.707], [9.55, 9.488, 19.614], [7.308, 9.021, 17.106], [6.814, 7.54, 15.612], [8.59, 6.77, 16.123], [9.219, 0.59, 23.462], [3.971, 8.604, 21.709], [0.47, 0.623, 21.51], [10.406, 6.699, 18.0], [6.067, 5.271, 17.323], [7.469, 5.882, 21.514], [9.889, 1.819, 18.638], [9.008, 8.288, 18.065], [9.221, 3.032, 23.521], [5.719, 5.842, 23.466], [1.702, 1.123, 16.996], [7.471, 1.886, 23.091], [4.262, 5.2, 18.058], [7.47, 8.604, 21.707], [2.219, 0.587, 23.46], [3.969, 1.882, 23.092], [9.902, 5.306, 16.696], [3.655, 2.62, 15.047], [5.668, 0.634, 15.89], [9.563, 2.251, 15.943], [3.589, 6.912, 18.867], [7.872, 1.038, 15.099], [6.372, 6.08, 14.205], [8.532, 4.2, 9.96], [10.454, 6.585, 12.157], [2.343, 4.452, 19.911], [7.024, 6.564, 12.381], [3.379, 5.135, 16.22], [0.916, 9.564, 15.141], [1.346, 6.794, 19.635], [1.105, 7.586, 13.788], [9.233, 2.387, 12.383], [9.241, 9.718, 14.534], [6.991, 2.703, 11.353], [5.412, 4.295, 15.177], [0.541, 3.378, 19.479]]}, "structure_after_r2SCAN": {"cell_angstrom": [10.5, 10.5, 29.0], "elements": "O O O O O O Si O O O O Si O Si O O O O O O Si Si O O O Si O O Si Si O O Si O O O Si Si O O O Si O Si O Si O O O O O Si Si Si O O Si Si O Si O Si O Si O O O Si O O O Si O Hf Hf O O Hf O Hf Hf O O Hf O O Hf O O O O O Hf Hf Hf O O O O O O Hf O Hf O O O Hf O Hf O Hf Hf Hf O O Hf O O O O O O Hf O O O O O O O O Hf O O O Hf Hf O O Hf Hf O O O O Ca O Ca Ca O In O Ca Ca O O O O Ca In", "tags": "01110010100100101010101110010100001011001011010001100111001001001101110112221122112222222111111122212222122211122111112121111222112112212122211111111111111111111", "positions_angstrom": [[5.513, 0.102, 5.788], [9.559, 0.9, 10.187], [3.141, 5.611, 13.175], [6.377, 6.87, 10.482], [1.048, 9.253, 6.551], [4.401, 6.578, 8.676], [4.306, 3.569, 9.899], [0.268, 1.223, 5.746], [5.739, 0.968, 12.8], [9.171, 1.807, 7.733], [7.974, 6.078, 5.618], [3.559, 8.764, 16.012], [6.774, 4.021, 6.597], [9.333, 6.546, 8.36], [8.244, 10.331, 12.23], [2.059, 8.61, 8.865], [8.844, 7.79, 12.534], [5.366, 3.629, 8.678], [9.414, 6.279, 9.919], [2.837, 3.448, 9.238], [5.257, 7.604, 9.631], [8.251, 4.642, 6.397], [4.56, 2.255, 10.776], [-0.056, 9.556, 17.082], [3.193, 9.962, 15.014], [6.03, 10.327, 8.802], [4.247, 4.987, 6.634], [8.301, 4.82, 12.17], [10.263, 1.562, 8.885], [2.558, 8.29, 10.384], [8.074, 7.434, 7.805], [4.642, 2.486, 6.379], [9.298, 1.867, 6.112], [9.106, 3.44, 5.675], [0.314, 0.427, 12.54], [2.879, 0.58, 6.287], [5.901, 1.526, 11.331], [2.858, 5.44, 11.628], [4.71, 0.629, 8.261], [7.489, 8.835, 5.692], [2.965, 0.741, 12.777], [4.408, 0.924, 6.671], [2.169, 6.778, 10.924], [1.78, 0.435, 11.822], [7.22, 0.104, 7.748], [7.808, 3.342, 12.649], [5.75, 8.758, 8.564], [9.016, 5.047, 7.786], [2.831, 7.26, 6.73], [1.681, 1.65, 10.738], [1.84, 9.468, 11.167], [1.318, 0.357, 6.667], [1.547, 7.996, 7.457], [1.588, 3.159, 10.229], [4.198, 4.871, 10.879], [1.615, 4.338, 11.356], [7.268, 7.373, 6.372], [4.265, 6.544, 7.054], [6.35, 0.376, 10.264], [5.257, 3.793, 7.066], [1.049, 0.831, 8.204], [8.842, 2.448, 17.231], [5.643, 7.14, 6.412], [7.098, 10.354, 6.136], [1.929, 1.733, 19.39], [4.163, 8.371, 10.567], [0.276, 7.023, 7.74], [9.415, 0.855, 11.841], [6.847, 8.561, 13.854], [0.165, 3.113, 9.397], [8.124, 0.929, 5.474], [8.312, 9.086, 13.366], [0.514, 5.432, 14.801], [0.471, 1.862, 22.854], [0.472, 7.117, 22.852], [5.724, 3.015, 23.276], [4.487, 7.648, 15.325], [2.219, 6.523, 14.828], [9.225, 8.266, 23.277], [9.222, 9.702, 21.748], [0.571, 0.195, 18.582], [2.169, 7.991, 16.288], [2.216, 8.264, 23.278], [7.471, 7.118, 22.857], [7.471, 0.612, 21.268], [3.971, 0.612, 21.266], [2.222, 4.451, 21.756], [5.722, 8.266, 23.285], [9.222, 5.824, 23.226], [3.692, 3.205, 17.692], [5.55, 4.447, 19.49], [0.78, 4.073, 17.227], [4.316, 0.914, 14.258], [3.967, 8.738, 19.212], [6.118, 0.089, 17.619], [5.751, 9.402, 19.558], [7.475, 3.339, 21.461], [3.971, 5.864, 21.27], [0.474, 5.855, 21.273], [9.288, 4.516, 19.711], [0.473, 3.329, 21.463], [3.971, 7.115, 22.857], [5.718, 0.574, 23.222], [2.22, 9.7, 21.747], [4.275, 9.386, 17.339], [0.471, 8.579, 21.454], [2.224, 5.822, 23.227], [5.723, 4.455, 21.751], [2.11, 9.444, 19.53], [3.745, 2.377, 19.546], [7.618, 1.384, 17.293], [5.721, 9.703, 21.753], [9.225, 4.453, 21.754], [7.486, 5.155, 19.053], [8.318, 4.04, 17.433], [7.825, 6.966, 18.76], [2.232, 2.925, 16.368], [5.066, 1.271, 18.767], [2.219, 3.011, 23.284], [6.986, 3.148, 13.974], [3.972, 3.338, 21.466], [9.519, 9.448, 19.397], [7.164, 8.905, 16.907], [6.538, 7.277, 15.634], [8.462, 6.739, 15.91], [9.22, 0.572, 23.221], [3.972, 8.586, 21.468], [0.471, 0.605, 21.269], [10.345, 6.694, 17.677], [5.852, 5.721, 17.0], [7.47, 5.865, 21.273], [9.821, 1.9, 18.446], [8.967, 8.295, 17.752], [9.222, 3.014, 23.281], [5.72, 5.824, 23.225], [1.602, 1.169, 16.847], [7.472, 1.868, 22.85], [4.165, 5.223, 17.979], [7.471, 8.586, 21.466], [2.22, 0.57, 23.219], [3.97, 1.864, 22.852], [9.813, 5.29, 16.387], [3.543, 2.627, 14.825], [5.662, 0.613, 15.713], [9.432, 2.503, 15.748], [3.474, 6.932, 18.712], [7.805, 1.144, 14.901], [6.295, 5.966, 14.103], [8.513, 4.261, 9.972], [10.499, 6.417, 12.459], [2.392, 4.467, 19.637], [7.06, 6.686, 12.399], [3.215, 5.13, 16.15], [0.821, 9.694, 15.024], [1.197, 6.937, 19.396], [1.287, 7.774, 13.671], [9.12, 2.335, 12.471], [9.114, 9.753, 14.557], [6.987, 2.788, 11.268], [5.146, 4.324, 14.92], [0.559, 3.441, 19.221]]}, "run_times": ["melt and quench of 2 cells with the learned potential PET-MAD, 64 runs (161 atoms): 2,178 to 7,550 s each on 4 vCPUs (AMD EPYC, Intel Xeon).", "r²SCAN relaxation, 127 runs (161 atoms): 115 to 838 s each on 16 vCPUs (AMD EPYC, Intel Xeon).", "HSE06 single point, 4 runs (161 atoms): 594 to 730 s each on 16 vCPUs (AMD EPYC)."]}